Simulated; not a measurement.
{"formula": "AuV2Te6", "space_group": "C2/m", "property": "electric field gradients and quadrupole couplings", "method": {"name": "r²SCAN+rVV10", "program": "dft", "known_error": "These runs use the DFT code's usual PAW data, as the ground state did."}, "notes": ["The gradients are for atoms at rest. Vzz is the tensor's principal value of largest size. A coupling is the size of eQVzz/h, for the isotope's tabulated quadrupole moment Q (Stone, IAEA, INDC(NDS)-0833, 2021). A site's number counts its element's sites in the structure's order.", "Spin–orbit coupling is left out, which can move the gradients at and beside Au and Te. In our tests it moved some heavy elements' by next to nothing, and Bi's in Bi₂Se₃ by over half.", "The gradients are those of the magnetic state, whose order, uneven filling of the orbitals or slight distortion can give a site a gradient or an asymmetry that the structure's symmetry forbids. Where it makes a site's atoms differ, the largest is given. An NQR line leaves out the hyperfine field of that order, which would split it.", "The remaining notes are on the crystal's structure and ground state.", "r²SCAN+rVV10 can give a metal moments that are too large, or that the real one lacks, and can choose the wrong order."], "caution": "Some of these results are doubtful; see the notes after them.", "values": {"sites": {"Au": {"Vzz_1e21_V_per_m2": -34.0, "asymmetry": 0.06, "Vzz_axis": "towards a neighbouring Te", "isotope": "197Au", "quadrupole_coupling_size_MHz": 449, "highest_NQR_line_MHz": 225}, "V": {"Vzz_1e21_V_per_m2": 1.64, "asymmetry": 0.32, "isotope": "51V", "quadrupole_coupling_size_MHz": 2.07, "highest_NQR_line_MHz": 0.438}, "Te1": {"Vzz_1e21_V_per_m2": 22.7, "asymmetry": 0.09}, "Te2": {"Vzz_1e21_V_per_m2": -54.1, "asymmetry": 0.24}, "Te3": {"Vzz_1e21_V_per_m2": -8.46, "asymmetry": 0.76}}}, "structure": {"cell": {"a": 13.408, "b": 3.95, "c": 9.075, "beta": 97.59}, "sites": [["Au", "2a", 0, 0, 0], ["V", "4i", 0.2991, 0, 0.642], ["Te", "4i", 0.0569, 0, 0.2906], ["Te", "4i", 0.322, 0, 0.9512], ["Te", "4i", 0.3412, 0, 0.3666]], "relaxed_in": "r²SCAN+rVV10", "starting_structure": "a calculated one from the Alexandria database"}, "ground_state": {"method": "r²SCAN+rVV10", "program": "dft", "energy_above_hull_meV_per_atom": 62, "magnetic_order": "antiferromagnetic"}, "notes_on_the_results": {"notes": ["By Löwdin's projections in the DFT code, Au's d orbitals hold 9.67 electrons, and dxy + dx²−y² − (dxz + dyz)/2 − dz² is +0.13, with z along the axis of Vzz. These counts move charge from anions to cations, so they compare only between sites with like neighbours, and to about 0.03 electron. A positive imbalance makes Vzz more positive, but uneven p orbitals, which aren't counted, often outweigh it.", "The gradient at Au is less sure than the known error says. Those of linear gold(I) were 11 to 38% too small, and those of square-planar gold(III) up to 1.9 mm/s off, most of all where the measured one is near zero.", "At V, Te1, Te2 and Te3, a coarser mesh of k-points may change the gradient by up to a quarter, or by 0.04 × 10²¹ V/m² where it is small."]}, "run_times": {"this_property": ["r²SCAN+rVV10 single point with electric field gradients (18 atoms, 480 k-points, spin-polarised): 7.1 min on 16 vCPUs (Intel Xeon).", "r²SCAN+rVV10 single point with electric field gradients on a coarser k-mesh as a check (18 atoms, 225 k-points, spin-polarised): 3.8 min on 16 vCPUs (Intel Xeon).", "r²SCAN+rVV10 single point (18 atoms, 216 k-points, spin-polarised): 1.7 min on 16 vCPUs (AMD EPYC).", "Together these used 3.4 vCPU-hours."]}}